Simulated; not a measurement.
{"formula": "PbZrO3", "space_group": "R-3c", "property": "Seebeck coefficient against doping and temperature", "of": {"carriers": "electrons"}, "method": {"name": "Boltzmann equation at a constant relaxation time, on r²SCAN's bands with spin–orbit coupling", "program": "The DFT code and BoltzTraP2 26.3.1", "known_error": "In our only tests with gaps over 1 eV in r²SCAN, on three oxides and TiCoSb, whose gaps reach 2.2 eV, it fell short of all 14 measured coefficients, typically by a third."}, "notes": ["BoltzTraP2 interpolated the bands from 198 k-points that symmetry leaves distinct, and misses further points near the edges by about 1 meV.", "Each mass is that of one parabolic band with as many electrons and the same conductivity or Seebeck coefficient.", "The values without an axis are for grains of all orientations side by side.", "While one sign of carrier conducts, the coefficient depends on how the relaxation time changes with energy, and not on its length. The second set of values has scattering in proportion to the density of states, which in doped crystals missed measurements by more, nearly always falling short, and sometimes had the wrong sign.", "Doping only moves the Fermi level in the static crystal's bands, which is crude at 10²¹ per cm³. Phonon drag and polarons are left out, and whether the crystal can be so doped or so heated isn't calculated.", "The remaining notes are on the crystal's structure and ground state.", "The gap in r²SCAN is typically 20 to 30% too narrow, by our tests.", "With spin–orbit coupling a gap in r²SCAN is usually too narrow, so it needn't be nearer the real one than the gap without."], "caution": "Some of these results are doubtful; see the notes after them.", "values": {"net_doping_per_cm3": [1e+18, 1e+19, 1e+20, 1e+21], "seebeck_coefficient_microvolt_per_K": {"300 K": [-505, -309, -135, -56], "600 K": [-611, -414, -227, -97], "900 K": [-681, -483, -291, -131]}, "seebeck_coefficient_with_scattering_by_density_of_states_microvolt_per_K": {"300 K": [-447, -254, -87, 1], "600 K": [-538, -340, -153, -23], "900 K": [-596, -398, -205, -52]}, "seebeck_coefficient_by_axis_microvolt_per_K": {"a": {"300 K": [-504, -308, -134, -45], "600 K": [-604, -407, -219, -82], "900 K": [-668, -470, -277, -115]}, "c": {"300 K": [-506, -310, -137, -71], "600 K": [-623, -426, -241, -116], "900 K": [-700, -503, -311, -149]}}, "conductivity_over_relaxation_time_1e18_per_ohm_m_s": {"300 K": [0.056, 0.55, 5.3, 39], "600 K": [0.049, 0.49, 4.7, 36], "900 K": [0.042, 0.42, 4.1, 33]}, "conductivity_over_relaxation_time_by_axis_1e18_per_ohm_m_s": {"a": {"300 K": [0.053, 0.53, 5.0, 33], "600 K": [0.046, 0.46, 4.4, 30], "900 K": [0.037, 0.37, 3.6, 27]}, "c": {"300 K": [0.06, 0.6, 5.7, 50], "600 K": [0.055, 0.55, 5.4, 49], "900 K": [0.051, 0.51, 5.0, 46]}}, "fermi_level_above_the_conduction_band_bottom_eV": {"300 K": [-0.09, -0.02, 0.06, 0.24], "600 K": [-0.23, -0.11, 0.02, 0.22], "900 K": [-0.41, -0.23, -0.05, 0.19]}, "conductivity_mass_in_electron_masses": {"300 K": [0.51, 0.51, 0.54, 0.72], "600 K": [0.58, 0.58, 0.6, 0.77], "900 K": [0.67, 0.68, 0.7, 0.85]}, "seebeck_mass_in_electron_masses": {"300 K": [1.1, 1.1, 1.1, 1.9], "600 K": [1.2, 1.2, 1.3, 1.7], "900 K": [1.4, 1.4, 1.5, 1.7]}, "highest_power_factor_over_relaxation_time_1e10_W_per_m_K2_s": {"300 K": 12, "600 K": 35, "900 K": 57}, "doping_at_that_power_factor_per_cm3": {"300 K": 1e+21, "600 K": 8e+20, "900 K": 8e+20}, "seebeck_coefficient_at_that_power_factor_microvolt_per_K": {"300 K": -56, "600 K": -106, "900 K": -142}, "with_a_coefficient_of_at_least_100_microvolt_per_K": {"highest_power_factor_over_relaxation_time_1e10_W_per_m_K2_s": {"300 K": 9.6}, "doping_at_that_power_factor_per_cm3": {"300 K": 1e+20}, "seebeck_coefficient_at_that_power_factor_microvolt_per_K": {"300 K": -126}}, "gap_of_these_bands_eV": 2.83}, "structure": {"cell": {"a": 5.864, "c": 14.259}, "sites": [["Pb", "6a", 0, 0, 0.25], ["Zr", "6b", 0, 0, 0], ["O", "18e", 0.4346, 0, 0.25]], "relaxed_in": "r²SCAN", "starting_structure": "a calculated one from the Open Quantum Materials Database"}, "ground_state": {"method": "r²SCAN", "program": "dft", "energy_above_hull_meV_per_atom": 50, "magnetic_order": "none"}, "notes_on_the_results": {"notes": ["The bands have a gap of 2.83 eV, against a gap of 3.20 eV without spin–orbit coupling.", "Within 0.3 eV of their bottom, the conduction bands have minima at the zone-boundary point k = (0, 0.5, 1) (3 valleys) and at the zone-boundary point k = (0, 0, 1.5) (one valley, shared by 2 bands, 0.22 eV higher). Here k is in the reciprocal axes of the conventional cell. Valleys with a barrier of under 15 meV between them count as one.", "The highest power factor is sought among the dopings of 10¹⁷ to 10²¹ per cm³ that give the coefficient the carriers' own sign, and leave the Fermi level within 0.5 eV of the gap. At 300 K it is still rising at one of those limits. At 300 K its coefficient is under 100 μV/K in size, so the carriers' own conduction of heat would leave a poor thermoelectric.", "The remaining notes are on the crystal's structure and ground state.", "Another structure of this formula, a measured one (COD 2003071) in space group Pbam, lies 16 meV per atom below the crystal."]}, "run_times": {"this_property": ["r²SCAN+SOC single point with band energies, 3 runs (10 atoms, 4×4×4 k-mesh): from 10 s (bands at 44 k-points) to 14 s (bands at 121 k-points) on 16 vCPUs (AMD EPYC), summing to 36 s.", "BoltzTraP2, band interpolation and Boltzmann transport (10 atoms, 10 bands, 198 irreducible k-points): 8 s on 4 vCPUs (Intel Xeon).", "BoltzTraP2, band interpolation and search for valleys (10 atoms, 10 bands, 198 irreducible k-points): 3 s on 4 vCPUs (Intel Xeon).", "Together these used 10 vCPU-minutes."]}}